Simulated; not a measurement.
{"formula": "MnCo2", "space_group": "I4/mmm", "property": "magnetic moments under pressure", "method": {"name": "r²SCAN, from cells of slightly less and more volume with the shape and atoms relaxed, at 0 K", "program": "dft", "known_error": "In our tests of r²SCAN on three strongly magnetic metals, the net moment's fall with pressure was within 12% of the measured one in two of them, but three times too small in YFe₂, and in 29 crystals whose d ln m/d ln V was 1 or more, another meta-GGA found no magnetic order in half, and typically differed by a factor of two in the rest."}, "notes": ["r²SCAN can give V, Cr or Mn moments that are too large, or that the real metal lacks, and may then make it far too soft. In one test, on ten metals in which a third or more of the atoms were of those elements and had at least 1 μB, three bulk moduli were 24 to 43% below the measured ones, and the rest within 18%.", "The remaining notes are on the crystal's structure and ground state.", "r²SCAN puts the magnetic metals Cr, Fe and Co too low in energy beside many of their compounds, so one that has been made can seem unstable, most of all where that element is among its competing phases.", "r²SCAN can give a metal moments that are too large, or that the real one lacks, and can choose the wrong order.", "r²SCAN's large moments on Mn made several metals' volumes over 5% too large in our tests."], "caution": "The crystal's structure or ground state is in some doubt; see the notes after the results.", "structure": {"cell": {"a": 2.853, "c": 8.674}, "sites": [["Mn", "2a", 0, 0, 0], ["Co", "4e", 0, 0, 0.3243]], "relaxed_in": "r²SCAN", "starting_structure": "a calculated one from the Alexandria database"}, "values": {"log_moment_slope_with_log_volume": 0.38, "hydrostatic_bulk_modulus_GPa": 177}, "ground_state": {"method": "r²SCAN", "program": "dft", "energy_above_hull_meV_per_atom": 13, "magnetic_order": "ferromagnetic"}, "notes_on_the_results": {"notes": ["With 2% less and more volume (steps of 0.02 in ln V), and the shape and atoms relaxed, in the same magnetic order, the pressure changes by +3.74 and −3.35 GPa, which is a bulk modulus of 177 GPa. Each 1% of volume changes a by 0.32% and c by 0.37%.", "The integral of the spin density's size, which is 2.61 μB per atom, changes by −0.73% when squeezed and by +0.78% when stretched, so d ln m/d ln V is 0.38. The net moment changes by −0.033 and +0.037 μB per formula unit.", "The remaining notes are on the crystal's structure and ground state.", "The crystal's relaxation moved far from the starting structure.", "The crystal's relaxation began in space group Immm with 3 atoms in the primitive cell, and ended within 0.03 Å of the higher symmetry of space group I4/mmm.", "The crystal lies 13 meV per atom above another structure of this formula, one from our own calculations in space group Cmmm."]}, "run_times": {"this_property": ["r²SCAN relaxation in a fixed cell, 5 runs (3 atoms, 6,561 k-points, spin-polarised): from 10 s (1 step) to 23 s (3 steps) on 16 vCPUs, summing to 80 s."]}}